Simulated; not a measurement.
{"material": "R-3 Mo₃Te₄(10-11) on I4₁md NbAs(001)", "family": "joints between two conductors", "design": {"substrate": "NbAs", "film": "Mo3Te4", "fit": 1}, "method": "One abrupt interface between two stoichiometric slabs in vacuum, at 0 K, with the film strained to the substrate. Indices are on the axes of each space group's standard setting. Each crystal was relaxed beforehand in r²SCAN+rVV10 in VASP. The learned potential PET-MAD ranked its faces and endings, and with D3 chose the arrangement, and but for magnetic metals and some other magnets set the film's thinning and inner displacements and each slab's far face, which DFT holds as they are. On earlier builds of our DFT code (PAW, 480 eV, dipole correction), r²SCAN+rVV10 first relaxed up to 6 Å on each side of the interface, and the same atoms of each slab alone, for up to three pairs of endings. The reported pair is the one that then had the highest work of separation less the cost of its two cuts, which is the potential's less what the bare slabs gain in DFT. The (001) of NbAs is cut with its metal outermost. Wherever its bare slab's outer plane isn't yet wholly of As, the method starts that slab again with its outer bilayer slid and turned over, so that each Nb lies over an atom of As in the next bilayer, and each As over one of Nb. The film is then joined to the substrate again. PET-MAD, with D3, tries 48 placings of the two relaxed slabs as rigid bodies, and r²SCAN+rVV10 relaxes the best. That cell ends 0.24 J/m² below the first, so it's reported, and its positions from the learned potential are that placing's. In the reported joined cell, NbAs's outer plane is wholly of As. The other bare slab is the search's own, and may not be its lowest.", "check_against_measurements": {"summary": "The works were compared with published values for 30 pairs. The 6 pairs of solid elements, whose values rest on estimated surface energies, were 0.27 J/m² off (root mean square), but the 24 of a metal on a carbide, nitride or boride, mostly measured as liquid drops and then raised by 28% (the median by which the solid metals' calculated surface energies exceed their liquids' measured surface tensions), were 1.3 J/m² too high on average, and their differences hardly beat predicting none (1.15 against 1.26 J/m²). The work functions of 41 faces, nearly all of elements, were 0.31 eV off, and 0.11 eV too low on average. Works between other compounds, and the distance, are unchecked. About a fifth of the library was added after this comparison: most of its magnets, ordered alloys and semimetals, every crystal of over 24 atoms, and those with Pr, Nd or a noble gas.", "properties": {"work of separation": {"bar": "missed, with an error in a change of 1.18 J/m², against a bar of 0.45 and 1.44 for predicting no change", "least_change_taken_as_resolved": "1.45 J/m²"}, "contact potential": {"bar": "missed, with an error in a change of 0.41 eV, against a bar of 0.30 and 0.82 for predicting no change", "least_change_taken_as_resolved": "0.45 eV"}}}, "warnings": ["Nothing tests how far the two crystals would react in time, or whether this interface could be grown. Other faces, endings or oxygen contents can give very different values."], "caution": "Some of these results are doubtful; see the notes after them.", "substrate": {"formula": "NbAs", "space_group": "I4_1md", "lattice_lengths_A": [3.454, 3.454, 11.718], "face": "(001)", "cells_in_the_ending": 1, "outer_planes_before_relaxing": "Nb, As at 1.0 Å, Nb at 2.9 Å", "on_the_relaxed_bare_face": "each element's outermost atom lies at a depth of 0.0 Å for As and 1.0 Å for Nb", "bare_work_function_eV": 4.43}, "film": {"formula": "Mo3Te4", "space_group": "R-3", "lattice_lengths_A": [10.278, 10.278, 11.773], "face": "(10-11)", "cells_in_the_ending": 1, "outer_planes_before_relaxing": "Te, MoTe at 0.8 Å, Te at 1.0 Å, MoTe at 2.0 Å", "on_the_relaxed_bare_face": "each element's outermost atom lies at a depth of 0.0 Å for Te and 0.9 Å for Mo", "note": "The lattice lengths are the unstrained crystal's, and the bare levels the strained film's.", "bare_work_function_eV": 4.96}, "fit": "1 cell of Mo₃Te₄(10-11) on 4 of NbAs(001), with [01-1-1] along [010], in 47.7 Å² and 60 atoms; the film is strained by −0.7% and −5.0% in the plane and +1.3% along its normal", "values": {"work_of_separation_J_per_m2": 0.71, "shortest_distance_across_A": 2.79, "contact_potential_eV": 0.53}, "standard_errors": {}, "definitions": {"work_of_separation_J_per_m2": "The energy to part the interface into two relaxed slabs, with the film still strained.", "shortest_distance_across_A": "The shortest distance between an atom of the substrate and one of the film.", "contact_potential_eV": "The film's work function less the substrate's, on the bare faces that join."}, "search": ["the learned potential PET-MAD, with D3's dispersion, relaxed 32 placings, and has a work of separation of 2.54 J/m² for the first joined cell, against its own bare slabs", "NbAs ends, before relaxing and in one cell of its face, in Nb, As at 1.0 Å, Nb at 2.9 Å", "Mo₃Te₄ ends, before relaxing and in one cell of its face, in Te, MoTe at 0.8 Å, Te at 1.0 Å, MoTe at 2.0 Å"], "other_endings": [], "bonding": "shortest distance across 2.79 Å (Mo–As, the film's atom first); contacts within 1.17 times their covalent radii and 0.7 Å of both atoms' shortest: Mo–As 2.1 per nm² at 2.79 Å, Te–Nb 2.1 per nm² at 2.98 Å", "structure": {"cell_A": [[6.907, 0.0, 0.0], [0.0, 6.907, 0.0], [0.0, 0.0, 38.4]], "symbols": "As Nb As Nb As Nb As Nb As Nb As Nb As Nb As Nb As Nb As Nb As Nb As Nb As Nb As Nb As Nb As Nb Te Te Mo Te Te Mo Mo Mo Mo Te Te Mo Te Te Te Te Mo Te Te Mo Mo Mo Mo Te Te Mo Te Te", "substrate_atoms": 32, "positions_from_the_learned_potential_A": [[1.72, 1.72, 7.07], [0.0, 6.9, 7.99], [0.0, 1.72, 9.99], [1.73, 6.9, 10.96], [0.0, 6.9, 12.89], [1.73, 1.72, 13.83], [5.18, 1.72, 16.61], [0.0, 3.45, 15.66], [1.72, 5.17, 7.07], [0.0, 3.45, 7.99], [0.0, 5.17, 9.99], [1.73, 3.45, 10.96], [0.0, 3.45, 12.89], [1.73, 5.18, 13.83], [1.73, 1.72, 16.61], [3.46, 3.45, 15.66], [5.18, 1.72, 7.07], [3.45, 6.9, 7.99], [3.45, 1.72, 9.99], [5.18, 6.9, 10.96], [3.45, 6.9, 12.89], [5.18, 1.72, 13.83], [1.73, 5.18, 16.61], [3.46, 6.9, 15.66], [5.18, 5.17, 7.07], [3.45, 3.45, 7.99], [3.45, 5.17, 9.99], [5.18, 3.45, 10.96], [3.46, 3.45, 12.89], [5.18, 5.18, 13.83], [5.18, 5.18, 16.61], [0.0, 6.9, 15.66], [5.43, 3.25, 31.33], [4.29, 0.04, 30.7], [6.53, 5.53, 30.36], [1.96, 4.14, 30.43], [1.06, 0.78, 29.53], [4.4, 4.63, 29.15], [6.68, 3.2, 28.88], [5.6, 6.8, 28.27], [1.0, 5.36, 28.03], [4.33, 2.33, 27.69], [3.44, 5.87, 26.8], [5.75, 4.48, 26.73], [1.16, 3.09, 26.53], [0.01, 6.84, 25.87], [5.11, 3.49, 24.15], [4.03, 0.33, 23.5], [6.33, 5.82, 23.3], [1.72, 4.42, 23.21], [0.83, 1.1, 22.4], [4.16, 4.98, 21.99], [6.45, 3.53, 21.77], [5.44, 0.26, 21.15], [0.81, 5.71, 20.91], [4.14, 2.69, 20.42], [3.24, 6.26, 19.65], [5.55, 4.89, 19.67], [0.86, 3.44, 19.35], [6.74, 0.22, 18.73]], "relaxed_positions_A": [[1.72, 1.72, 7.07], [0.0, 6.9, 7.99], [0.0, 1.72, 9.99], [1.73, 6.9, 10.96], [0.0, 6.9, 12.92], [1.74, 1.72, 13.82], [5.16, 1.75, 16.57], [0.01, 3.47, 15.76], [1.72, 5.17, 7.07], [0.0, 3.45, 7.99], [0.0, 5.17, 9.99], [1.73, 3.45, 10.96], [0.01, 3.45, 12.92], [1.73, 5.18, 13.83], [1.79, 1.73, 16.55], [3.48, 3.46, 15.61], [5.18, 1.72, 7.07], [3.45, 6.9, 7.99], [3.45, 1.72, 9.99], [5.18, 6.9, 10.96], [3.46, 6.9, 12.9], [5.18, 1.72, 13.83], [1.78, 5.17, 16.57], [3.49, 6.89, 15.67], [5.18, 5.17, 7.07], [3.45, 3.45, 7.99], [3.45, 5.17, 9.99], [5.18, 3.45, 10.96], [3.46, 3.45, 12.88], [5.18, 5.17, 13.85], [5.17, 5.15, 16.76], [0.01, 6.89, 15.79], [5.31, 3.23, 31.24], [4.17, 0.02, 30.6], [6.41, 5.51, 30.26], [1.84, 4.12, 30.34], [0.94, 0.76, 29.43], [4.28, 4.61, 29.05], [6.55, 3.18, 28.79], [5.48, 6.78, 28.17], [0.88, 5.34, 27.94], [4.21, 2.31, 27.59], [3.32, 5.86, 26.71], [5.63, 4.46, 26.63], [1.03, 3.07, 26.43], [-0.11, 6.82, 25.78], [4.99, 3.47, 24.06], [3.92, 0.31, 23.42], [6.21, 5.79, 23.18], [1.6, 4.39, 23.11], [0.72, 1.08, 22.3], [4.04, 4.96, 21.88], [6.31, 3.52, 21.65], [5.29, 0.24, 21.06], [0.71, 5.67, 20.82], [3.99, 2.7, 20.34], [3.13, 6.34, 19.57], [5.38, 4.88, 19.53], [0.73, 3.42, 19.22], [6.76, 0.24, 18.75]], "largest_force_eV_per_A": 0.073}, "notes_on_the_results": {"warnings": ["The joined cell has rearranged, moving an atom of Nb in NbAs by 2.1 Å, and another search could end elsewhere.", "Alone, the slab of NbAs has rearranged, moving an atom of Nb by 2.1 Å, much as in the joined cell. Its bare levels are that slab's, and the work is measured against it.", "The new slab is one more start, and not a search of the face's reconstructions, and the second joined cell is one more placing. A lower joined cell would have a higher work, and could have another line-up and dipole. The comparison with measurements had each search's own bare slabs and joined cell, so it doesn't test a work that is found this way."]}, "run_times": ["structure search with the learned potential PET-MAD and D3 (60 atoms): 118 s on 16 vCPUs (AMD EPYC).", "r²SCAN+rVV10 relaxation of a slab in our DFT code, 3 runs (28 to 60 atoms): 55 to 106 s each on 16 vCPUs (Intel Xeon).", "r²SCAN+rVV10 single point of a slab in our DFT code, 3 runs (28 to 60 atoms): 63 to 238 s each on 16 vCPUs (Intel Xeon).", "r²SCAN+rVV10 single point of a slab in our DFT code, 2 runs (60 atoms): 135 to 146 s each on 16 vCPUs (AMD EPYC, Intel Xeon).", "r²SCAN+rVV10 single point of a slab in our DFT code, 3 runs (28 to 32 atoms): 73 to 120 s each on 8 vCPUs (AMD EPYC, Intel Xeon).", "r²SCAN+rVV10 relaxation of a slab in our DFT code, 2 runs (32 to 60 atoms): 74 to 178 s each on 8 vCPUs (AMD EPYC, Intel Xeon).", "search of a film's placings with the learned potential PET-MAD and D3 (60 atoms): 30 s on 16 vCPUs (Intel Xeon)."]}